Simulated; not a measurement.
{"formula": "BaLuCuTe2Se", "space_group": "Cmcm", "property": "band gap", "method": {"name": "HSE06, without phonons or spin–orbit coupling, but for the values that name the coupling", "program": "dft", "known_error": "In our tests on 80 compounds of Cu or Ag, HSE06 missed the measured gap by 0.35 eV on average, and was usually too narrow."}, "notes": ["The change that spin–orbit coupling makes to the gap is from HSE06 made self-consistent with it.", "Coordinates of k are in the reciprocal axes of the conventional cell."], "structure": {"cell": {"a": 4.284, "b": 14.624, "c": 10.709}, "sites": [["Ba", "4c", 0, 0.2677, 0.25], ["Lu", "4a", 0, 0, 0], ["Cu", "4c", 0, 0.5285, 0.25], ["Te", "8f", 0, 0.3618, 0.5574], ["Se", "4c", 0, 0.9386, 0.25]], "relaxed_in": "r²SCAN+rVV10", "starting_structure": "a calculated one from the Open Quantum Materials Database"}, "values": {"band_gap_eV": 1.26, "gap_type": "indirect", "valence_top_at": "Γ", "conduction_bottom_at": "zone-boundary point k = (0, 1, 0)", "least_direct_gap_eV": 1.75, "least_direct_gap_at": "zone-boundary point k = (0, 1, 0)", "band_gap_with_spin_orbit_eV": 1.05, "least_direct_gap_with_spin_orbit_eV": 1.56}, "ground_state": {"method": "r²SCAN+rVV10", "program": "dft", "energy_above_hull_meV_per_atom": 1, "band_gap_eV": 0.79, "band_gap_with_spin_orbit_eV": 0.65, "magnetic_order": "none"}, "run_times": {"this_property": ["HSE06 single point with band energies (12 atoms, 81 k-points, bands at 3 k-points): 1.9 min on 16 vCPUs (Intel Xeon).", "HSE06 single point, 2 runs (12 atoms): 11 s (12 k-points) and 86 s (81 k-points) on 16 vCPUs (Intel Xeon).", "HSE06+SOC single point (12 atoms, 12 k-points): 2.6 min on 16 vCPUs (Intel Xeon).", "Together these used 99 vCPU-minutes."]}}